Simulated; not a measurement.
{"material": "amorphous As₄₅Te₅₅", "family": "infrared chalcogenide glasses", "design": {"base": "Te", "second": "As", "second_percent": 45, "third": null, "third_percent": 0, "fourth": null, "fourth_percent": 0}, "nominal_atomic_percent": {"As": 45.0, "Te": 55.0}, "method": "One cell of this glass, which learned potentials quenched from the melt and DFT then relaxed. One cell's values scatter about the glass's. The melts were cooled under a load, which was chosen to bring six trial glasses near their measured densities. So fast a quench leaves more disorder than a real glass has, and the composition may really crystallise or unmix. VASP then calculated the cells in r²SCAN+rVV10 at one k-point, without spin. A cell counts as relaxed if no force is over 0.15 eV/Å. A learned potential proposes how the ions follow a strain or a field, and directions in which it slides are pinned. That can leave one cell's modulus a fifth too high. The moduli are Voigt's averages, an upper bound. Neighbours are counted within 0.4 Å of the sum of their covalent radii but not across four-membered rings, and their means are over the atoms. The mean bond length averages each kind of bond's median. The formation energy is from the elements' crystals and molecules, whose runs had their own cutoff and k-meshes, with no correction. The electrons' responses are plain r²SCAN's. The spectrum is of independent electrons on a finer mesh, with the empty bands raised by HSE06's shift. Tauc's line is fitted where α is 100,000 to 400,000 per cm. The index is at 1550 nm, from that spectrum alone. The index leaves out the defects' absorption, below the Tauc gap or under 0.25 eV in r²SCAN. A nearly gapless cell's index can be a fifth from the others'.", "check_against_measurements": {"summary": "Against measurements on chalcogenide films and glasses, this method's mean error, and its root-mean-square error in a change, were: density 3% low and 4% (32 cases, and 1 with no value); Young's modulus 14% low and 20% (32 cases); index 7% high and 11% (18 cases); dielectric constant κ 4% high and 24% (8 cases, and 2 with no value); Tauc gap 22% low and 29% (27 cases). Over amorphous materials of all sorts, they were 1% high and 2% for 50 bond lengths, and 1% high and 13% for 53 coordination numbers. Between like materials the Tauc gap did no better than predicting no change. There were too few cases to judge dielectric constant κ. No formation energy or thermal conductivity was compared.", "properties": {"density": {"bar": "met", "least_change_taken_as_resolved": "10%"}, "Young's modulus": {"bar": "missed, with an error in a change of 20%, against a bar of 13% and 44% for predicting no change", "least_change_taken_as_resolved": "22%"}, "refractive index": {"bar": "missed, with an error in a change of 11%, against a bar of 3.5% and 22% for predicting no change", "least_change_taken_as_resolved": "13%"}, "mean bond length": {"bar": "missed, with an error in a change of 2.7% among films, against a bar of 2% and 22% for predicting no change", "least_change_taken_as_resolved": "4%"}, "mean coordination number": {"bar": "missed, with an error in a change of 13% (15% among films), against a bar of 10% and 69% for predicting no change", "least_change_taken_as_resolved": "17%"}}, "failed": {"Tauc gap, between like materials": "an error in a change of 29%, against a bar of 9% and 24% for predicting no change"}}, "atoms_in_the_cell": {"As": 46, "Te": 56}, "density_g_per_cm3": 5.321, "youngs_modulus_gpa": 19.844, "mean_coordination": 2.549, "mean_bond_length_angstrom": 2.647, "formation_energy_ev_per_atom": 0.118, "bulk_modulus_gpa": 16.02, "shear_modulus_gpa": 7.67, "failures": [], "structure_from_the_learned_potential": {"cubic_cell_side_angstrom": 14.732, "positions_angstrom": {"As": [[6.249, 9.131, 3.671], [2.071, 9.898, 4.641], [1.318, 11.968, 13.592], [9.064, 4.556, 5.53], [14.494, 14.715, 0.976], [1.224, 6.538, 13.031], [6.912, 3.511, 4.774], [7.409, 4.446, 1.191], [6.827, 5.74, 12.218], [13.074, 2.532, 10.423], [7.906, 9.445, 12.966], [4.812, 14.601, 7.737], [11.549, 11.784, 7.426], [5.395, 8.449, 5.9], [13.61, 0.233, 9.645], [5.734, 3.542, 12.259], [8.703, 7.789, 14.621], [0.486, 5.551, 5.881], [7.328, 13.864, 0.431], [10.219, 9.703, 7.129], [12.216, 14.033, 3.915], [14.641, 3.928, 0.854], [11.412, 11.414, 9.864], [1.389, 12.858, 1.181], [10.723, 13.74, 10.157], [5.305, 4.569, 6.32], [12.173, 7.553, 13.642], [6.854, 1.327, 7.745], [6.927, 0.477, 2.489], [10.105, 6.215, 13.356], [9.854, 13.571, 7.814], [3.598, 14.003, 1.557], [11.675, 6.911, 7.026], [5.84, 3.487, 8.46], [7.917, 4.755, 8.983], [14.257, 0.623, 3.343], [3.293, 3.103, 6.443], [4.491, 7.917, 2.353], [14.022, 7.116, 10.112], [4.702, 12.046, 2.694], [6.608, 6.436, 14.606], [9.251, 2.685, 11.281], [13.129, 10.821, 4.442], [8.059, 10.555, 6.304], [4.541, 6.537, 11.693], [6.382, 5.373, 3.217]], "Te": [[3.703, 12.182, 10.665], [3.29, 1.184, 9.403], [0.708, 7.808, 0.541], [3.081, 10.104, 1.779], [9.077, 11.94, 4.312], [1.007, 8.637, 11.451], [1.958, 9.435, 7.385], [12.507, 0.474, 7.271], [14.553, 8.688, 3.878], [8.062, 6.515, 6.952], [5.074, 2.967, 1.416], [1.558, 3.518, 4.491], [4.962, 14.416, 14.021], [10.43, 4.871, 0.87], [3.855, 4.249, 14.044], [3.324, 7.288, 4.682], [10.479, 1.187, 4.651], [0.854, 0.688, 7.906], [12.605, 6.614, 1.448], [1.902, 4.756, 9.952], [14.63, 4.229, 8.03], [13.96, 11.513, 10.486], [4.193, 8.659, 13.199], [8.75, 13.073, 11.804], [4.798, 6.992, 9.14], [4.393, 10.777, 6.601], [8.425, 8.509, 10.562], [2.039, 13.959, 11.988], [9.328, 1.619, 2.191], [6.988, 13.808, 4.668], [9.981, 11.033, 13.369], [11.136, 5.759, 9.429], [13.465, 12.28, 13.125], [13.781, 8.481, 7.669], [11.134, 13.353, 1.616], [13.527, 5.527, 12.63], [12.832, 11.091, 1.82], [12.67, 4.977, 5.486], [7.566, 12.226, 8.238], [12.998, 2.834, 2.588], [1.192, 12.462, 7.536], [7.399, 0.861, 10.302], [9.731, 3.217, 7.75], [1.159, 12.599, 4.743], [6.754, 11.442, 1.156], [0.701, 2.822, 11.668], [4.972, 11.477, 13.049], [11.512, 1.834, 12.444], [1.597, 5.567, 2.203], [3.957, 0.818, 5.395], [8.159, 7.319, 3.598], [7.859, 2.406, 13.485], [1.537, 1.819, 0.431], [6.182, 9.491, 9.286], [11.667, 8.21, 10.688], [10.957, 9.211, 4.637]]}}, "structure_relaxed_by_dft": {"cubic_cell_side_angstrom": 14.897, "positions_angstrom": {"As": [[6.217, 9.391, 3.821], [1.931, 10.144, 4.776], [1.174, 12.265, 13.717], [9.054, 4.805, 5.271], [14.744, 0.462, 0.917], [1.351, 6.697, 13.243], [6.924, 3.665, 4.598], [7.47, 4.549, 1.027], [6.931, 5.868, 12.27], [13.325, 2.471, 10.265], [7.993, 9.521, 12.998], [4.871, 14.868, 7.679], [11.703, 11.628, 7.732], [5.415, 8.723, 6.067], [13.812, 0.138, 9.537], [6.11, 3.568, 11.94], [8.865, 7.853, 14.66], [0.646, 5.746, 6.105], [7.265, 13.933, 0.463], [10.253, 9.645, 7.277], [12.362, 14.297, 3.912], [14.633, 4.286, 1.128], [11.287, 11.331, 10.164], [1.308, 13.311, 1.102], [11.022, 13.745, 10.343], [5.382, 4.721, 6.215], [12.432, 7.362, 13.976], [6.872, 1.528, 7.591], [6.87, 0.381, 2.572], [10.268, 6.14, 13.562], [10.144, 13.561, 7.962], [3.593, 14.252, 1.427], [11.852, 6.668, 7.352], [5.89, 3.662, 8.388], [8.071, 4.839, 8.86], [14.377, 0.848, 3.353], [3.397, 3.219, 6.389], [4.415, 8.216, 2.499], [14.138, 6.983, 10.247], [4.571, 12.296, 2.73], [6.693, 6.567, 14.637], [9.296, 2.647, 11.016], [13.066, 10.941, 4.572], [8.148, 10.659, 6.422], [4.624, 6.566, 11.652], [6.325, 5.486, 3.003]], "Te": [[3.826, 12.122, 10.745], [3.287, 1.176, 9.403], [0.53, 8.142, 0.498], [2.938, 10.367, 1.894], [9.272, 11.977, 4.421], [1.285, 8.356, 11.185], [2.072, 9.789, 7.545], [12.67, 0.34, 7.19], [14.602, 8.856, 4.153], [8.087, 6.627, 6.883], [5.419, 2.79, 1.012], [1.655, 3.811, 4.545], [4.969, 14.346, 14.047], [10.433, 4.96, 1.054], [3.998, 3.312, 13.507], [3.326, 7.562, 4.837], [10.467, 1.138, 4.616], [0.852, 0.831, 7.814], [12.618, 6.585, 1.705], [2.324, 4.492, 11.167], [0.655, 4.55, 8.493], [13.697, 10.974, 11.237], [4.052, 8.514, 13.31], [9.318, 13.506, 12.424], [4.975, 7.209, 9.16], [4.39, 11.08, 6.716], [8.58, 8.703, 10.591], [2.001, 13.967, 11.846], [9.266, 1.539, 2.19], [7.17, 13.86, 4.768], [10.026, 11.115, 13.587], [11.16, 5.822, 9.769], [13.487, 12.77, 13.369], [13.846, 8.311, 7.91], [11.261, 13.545, 1.652], [13.882, 5.427, 12.931], [12.945, 11.282, 1.944], [13.279, 4.482, 6.627], [7.731, 12.43, 8.317], [13.141, 3.149, 2.991], [1.23, 12.79, 7.619], [7.674, 0.69, 9.964], [9.779, 3.392, 7.415], [1.018, 12.775, 4.824], [6.643, 11.548, 1.277], [0.524, 2.332, 11.874], [4.857, 11.393, 13.218], [11.576, 1.939, 12.181], [1.563, 6.038, 2.077], [3.926, 0.869, 5.378], [8.016, 7.511, 3.419], [8.013, 2.406, 13.298], [1.68, 2.35, 0.992], [6.327, 9.692, 9.402], [11.915, 8.21, 11.121], [11.004, 9.206, 4.77]]}}, "run_times": ["melt and quench on a learned NEP in LAMMPS, and an anneal on PET-MAD-S 1.6, 6 runs (98 to 102 atoms): 725 to 747 s each on 4 vCPUs (Intel Xeon).", "r²SCAN+rVV10 relaxation in VASP, 6 runs (98 to 102 atoms): 539 to 2,000 s each on 16 vCPUs (AMD EPYC, Intel Xeon).", "r²SCAN response to a field in VASP, with no result, 3 runs: 82 to 168 s each on 16 vCPUs (AMD EPYC, Intel Xeon).", "r²SCAN+rVV10 elastic constants in VASP, 6 runs (98 to 102 atoms): 631 to 1,922 s each on 16 vCPUs (AMD EPYC, Intel Xeon).", "HSE06 levels in VASP, 4 runs (98 to 102 atoms): 223 to 343 s each on 16 vCPUs (AMD EPYC, Intel Xeon).", "r²SCAN optical spectrum in VASP, 4 runs (98 to 102 atoms): 466 to 738 s each on 16 vCPUs (AMD EPYC, Intel Xeon).", "r²SCAN response to a field in VASP (102 atoms): 8,924 s on 16 vCPUs (AMD EPYC).", "r²SCAN+rVV10 force constants in VASP (102 atoms): 683 s on 16 vCPUs (AMD EPYC)."]}